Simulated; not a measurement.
{"formula": "ScIrCuSn", "space_group": "F-43m", "property": "Bader charges", "method": {"name": "r²SCAN, with Bader's analysis of the density", "program": "our DFT code", "known_error": "In our tests on over 100 crystals, our DFT code's and VASP's mean charges of an element differed by 0.01 e in the median, and by about 0.3 e at most, in perchlorates, where our DFT code's match a calculation with all the electrons."}, "notes": ["A Bader charge is not an oxidation state: in a salt it's usually smaller, and in an alloy it also counts how the atoms share the space.", "Our own script averages the atoms' charges, and gives any maximum of the density on a bond between two like atoms of a non-metal or metalloid to those atoms.", "Electrons between the atoms, as in an electride, count as an atom's unless the density has a maximum there.", "The values leave out spin–orbit coupling."], "values": {"mean_charges_e": {"Sc": 1.57, "Ir": -1.7, "Cu": -0.19, "Sn": 0.32}, "mean_basin_volumes_Å3": {"Sc": 10.1, "Ir": 23.8, "Cu": 14.1, "Sn": 18.1}}, "structure": {"cell": {"a": 6.418}, "sites": [["Sc", "4a", 0, 0, 0], ["Ir", "4c", 0.25, 0.25, 0.25], ["Cu", "4d", 0.75, 0.75, 0.75], ["Sn", "4b", 0.5, 0.5, 0.5]], "relaxed_in": "r²SCAN", "starting_structure": "a calculated one from the Open Quantum Materials Database"}, "ground_state": {"method": "r²SCAN", "program": "our DFT code", "energy_above_hull_meV_per_atom": 110, "magnetic_order": "none"}, "run_times": {"this_property": ["Our DFT code, r²SCAN single point with Bader charges (4 atoms, 15×15×15 k-mesh): 18 s on 4 vCPUs (AMD EPYC)."]}}